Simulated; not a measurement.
{"subject": "A step of wet etching: the Si–Si bond of SiHF–Si on an edge of a ten-atom cage cut from silicon and capped with H, as on a (100) face, attacked in water by H₃O⁺ (hydrolysis), with 3 further water molecules", "context": "The cluster is a free molecule that stands for one site of silicon, with no lattice to hold it. The etchant is met in acid baths. Clusters and etchants are crossed systematically, so this needn't be a workable etch, and one step's rate isn't a film's etch rate.", "cluster_smiles": "F[SiH:1]1[SiH]2[SiH2][SiH]3[SiH2][SiH]([SiH2]2)[SiH2][SiH:2]1[SiH2]3", "etchant_smiles": "[OH3+:3]", "numbered_atoms": "1 is the centre, 2 leaves it, and 3 or an atom like it attacks. Protons on N, O, S and halogens are free to move, so the names are of the starting forms.", "total_charge": 1, "method": {"search": "A learned potential (OrbMol-v2), with a correction for the solvent that we fitted to DFT, searched at random for the complexes, intermediates and saddles, with protons passing directly or by way of the other molecules. It kept only paths on which the named etchant breaks the named bond, though a water may bind the centre too, and which leave the cluster's other bonds whole. So an attack by another of the molecules, on another bond or on a capping group may be faster. Most of that search ran on a quicker network that we taught to copy the potential, which then refined the lowest. All structures are closed shells, so no path by way of radicals, or of the solid's own electrons and holes, was searched.", "structures_and_vibrations": "B3LYP-D4 in PySCF, in a C-PCM continuum of water with SMD's radii (but at least 2 Å for metals), then converged the lowest candidates, followed each saddle downhill to both its ends by relaxations in short steps, and gave the vibrations, by differences of its forces. Its basis is def2-SVP on H to F, and def2-TZVP on heavier atoms without the main groups' f functions, with diffuse functions on N, chalcogens and halogens. Every structure, vibration and energy here is from DFT or beyond. ", "energies": "Final energies are single points by PySCF, in the def2-TZVPD basis with density fitting, in SMD's continuum of water at 25 °C, with SMD18's radii for Br and I and at least 2 Å for each metal. Elements past Kr have def2's scalar-relativistic core potentials, and there is no other relativity, no spin–orbit coupling and no counterpoise correction. The second continuum is C-PCM, with 1.2 times the van der Waals radii (1.32 Å for H, and at least 2.4 Å for metals) and no surface tensions. The values in a vacuum are on the same structures. There most ions with two or more negative charges don't bind their last electrons, which only the basis holds in. CCSD(T) is a composite estimate of its basis limit in a vacuum, with ωB97M-V's solvation energy added: Hartree–Fock in quadruple zeta, MP2's correlation extrapolated from triple and quadruple zeta (both by PySCF), and Psi4's DLPNO-CCSD(T) less its local MP2 in triple zeta, with its normal cut-offs, but for a tight one on pairs and looser ones on triples. The bases are jun-cc-pV(n+d)Z for H, B to F and Al to Cl, cc-pwCVnZ for the d block, and aug-cc-pwCVnZ less its highest diffuse shell for the heavier p block, with core potentials from Cu on. The d block's outer cores and the heavier p block's d shells are correlated, and other cores are frozen. On 14 small reactions of ours, the local approximation was 0.014 eV (0.6% of their mean size) from canonical CCSD(T) on average, and at most 0.04 eV (3%), and bound every complex a little too weakly.", "charges_and_bond_orders": "Charges, Wiberg's bond orders (both in intrinsic atomic orbitals) and frontier levels are ωB97M-V's in SMD. Atoms are numbered by their lines in that point's own structure, and angles are in degrees.", "free_energies": "A free energy adds to each method's energy the zero-point and thermal terms of a rigid rotor and harmonic oscillator, with Grimme's free-rotor entropy for soft modes, at 1 mol/L. Each state is the lowest arrangement that was found for it, with no symmetry number or entropy of conformers, so values are for one bond. Changes of conformer and of hydrogen bonds, the moves of protons away from an intermediate's centre or within the reactants' and products' complexes, and a metal's uptake of water are all taken to be fast.", "barriers_and_rates": "The barrier is the largest rise in free energy along the path, from the separate reactants, their complex, or any intermediate that is reached before that rise's top. B3LYP-D4, with estimated thermal terms, judges which minima off the path are so reached. But where such a minimum seemed deep enough to raise the barrier, and its way in lay within about 30 kJ/mol of that top, ωB97M-V at 25 °C settles it for all methods. Every method's barrier is along the path that is lowest by ωB97M-V, which needn't be its own lowest. Rates are Eyring's, with no tunnelling or recrossing. The continuum is that of pure water at 25 °C at every temperature, which is a rough stand-in for a hot or concentrated bath, and its own entropy is counted in the energy. Bringing molecules together costs a gas's entropy here, so a barrier from the separate reactants probably grows too fast with temperature, by roughly 15 kJ/mol in 100 K, and these rates give no reliable activation energy."}, "known_errors": "These calculations missed their check against measurements, in every method. On 31 measured rates of molecules in water, ωB97M-V's barriers are 13 kJ/mol (17%) off on average, which is over a hundredfold in rate. It orders 49 of 53 clearly different pairs of molecules' rates rightly, but its differences are about as far off as the measured ones are large. Against 19 etch rates of Si, Ge and their compounds, each taken as one site's barrier, it's 27 kJ/mol (30%) off, and orders only 16 of 21 clear pairs rightly, so it doesn't predict selectivities. Its 22 activation energies are 30 kJ/mol (51%) too low on average. No molecule tested an oxidation, fluoride's attack on Si, or any bond of Si or Ge but Si–O, and nothing tested HfO₂, ZrO₂, a low-k film or any III–V compound but AlN. For Si–Si and Si–H bonds, ωB97M-V's barriers are 4 kJ/mol (5%) off on average against five etch rates of silicon, in baths with no oxidant. H₃O⁺ has to stay beside the bond, and one of its own few waters attacks, so its barrier is probably higher than in a bath. Water's own path also runs in such a bath, so a barrier above water's doesn't mean that this etchant slows the step. In our own tests, three new searches in place of the one, with an earlier and less thorough way of following them up, moved 102 barriers by 4 kJ/mol (6%) on average, 13 of them by over 10, and by at most 26. Converging and vibrating the structures again in a triple-zeta basis on every atom moved 21 smaller cases' barriers by 1.2 kJ/mol (1.4%) on average, and by at most 4. The forces leave out the grid's response. Adding it, on a finer grid, moved 34 structures' free energies by 0.3 kJ/mol on average (0.4% of a typical barrier), and by at most 3.", "separate_reactants": {"about": "The zero of every level is the cluster alone at 1 mol/L, and the etchant together with its waters at 1 mol/L, each in the continuum.", "cluster": {"centre": "Si2", "centre's_charge": 0.78, "centre's_neighbours": [{"atoms": "Si2–Si10", "group": "SiH(Si)(Si), which leaves", "length_ang": 2.346, "bond_order": 0.96, "charge": -0.01}, {"atoms": "Si2–F1", "group": "F", "length_ang": 1.648, "bond_order": 0.6, "charge": -0.59, "hydrogen_bonds_accepted": 0, "angle_from_the_leaving_atom": 109}, {"atoms": "Si2–Si3", "group": "SiH(Si)(Si)", "length_ang": 2.346, "bond_order": 0.96, "charge": -0.01, "angle_from_the_leaving_atom": 111}, {"atoms": "Si2–H12", "group": "H", "length_ang": 1.487, "bond_order": 0.92, "charge": -0.13, "angle_from_the_leaving_atom": 111}], "highest_filled_eV": -9.369, "lowest_empty_eV": 0.244}, "etchant_with_its_waters": {"molecules": "H₃O⁺ + 3 H₂O", "highest_filled_eV": -12.24, "imaginary_modes_counted_as_real_per_cm": ["30i"]}}, "mechanism": "associative: the centre takes a new group, and the bond breaks afterwards", "lowest_path_found": [{"point": "the reactants' complex", "molecules": "Si₁₀H₁₅F + H₃O⁺ + 3 H₂O", "free_energy_at_25_C_kJ_per_mol": {"ωB97M-V": 36.4, "PBE0-D3(BJ)": 32.1, "r²SCAN-D4": 35.7, "LC-ωPBE-D3(BJ)": 36.1, "ωB97M-V in C-PCM": 45.5}, "energy_without_thermal_terms_by_ωB97M-V_kJ_per_mol": -26.3, "centre": "Si2", "centre's_charge": 0.75, "centre's_neighbours": [{"atoms": "Si2–Si10", "group": "SiH(Si)(Si), which leaves", "length_ang": 2.344, "bond_order": 0.97, "charge": 0.0}, {"atoms": "Si2–F1", "group": "F", "length_ang": 1.666, "bond_order": 0.57, "charge": -0.57, "hydrogen_bonds_accepted": 2, "angle_from_the_leaving_atom": 108}, {"atoms": "Si2–Si3", "group": "SiH(Si)(Si)", "length_ang": 2.345, "bond_order": 0.97, "charge": -0.0, "angle_from_the_leaving_atom": 112}, {"atoms": "Si2–H16", "group": "H", "length_ang": 1.486, "bond_order": 0.93, "charge": -0.12, "angle_from_the_leaving_atom": 112}]}, {"point": "saddle 1", "what": "Between the two ends of its descents, Si2–O12 forms, H33 moves from O12 to O14 and H35 moves from O12 to O13.", "unstable_mode_per_cm": "112i", "that_mode_mostly_changes": ["Si2–O12", "O12–H35", "O14–H33"], "free_energy_at_25_C_kJ_per_mol": {"ωB97M-V": 129.7, "PBE0-D3(BJ)": 128.3, "r²SCAN-D4": 127.0, "LC-ωPBE-D3(BJ)": 134.3, "ωB97M-V in C-PCM": 155.9}, "energy_without_thermal_terms_by_ωB97M-V_kJ_per_mol": 56.3, "centre": "Si2", "centre's_charge": 0.88, "centre's_neighbours": [{"atoms": "Si2–Si10", "group": "SiH(Si)(Si), which leaves", "length_ang": 2.419, "bond_order": 0.86, "charge": -0.07}, {"atoms": "Si2–F1", "group": "F", "length_ang": 1.724, "bond_order": 0.46, "charge": -0.65, "hydrogen_bonds_accepted": 0, "angle_from_the_leaving_atom": 161}, {"atoms": "Si2–Si3", "group": "SiH(Si)(Si)", "length_ang": 2.36, "bond_order": 0.94, "charge": -0.02, "angle_from_the_leaving_atom": 102}, {"atoms": "Si2–O12", "group": "OH₂", "length_ang": 1.965, "bond_order": 0.4, "charge": -0.68, "hydrogen_bonds_accepted": 1, "angle_from_the_leaving_atom": 87}, {"atoms": "Si2–H16", "group": "H", "length_ang": 1.504, "bond_order": 0.87, "charge": -0.18, "angle_from_the_leaving_atom": 91}], "other_changing_bonds": [{"atoms": "O12–H33", "length_ang": 1.055, "bond_order": 0.6}, {"atoms": "O12–H35", "length_ang": 1.765, "bond_order": 0.09}, {"atoms": "O14–H33", "length_ang": 1.459, "bond_order": 0.23}]}, {"point": "intermediate 1", "what": "an adduct", "molecules": "Si₁₀H₁₆OF⁻ + 2 H₃O⁺ + H₂O", "free_energy_at_25_C_kJ_per_mol": {"ωB97M-V": 122.4, "PBE0-D3(BJ)": 116.6, "r²SCAN-D4": 112.6, "LC-ωPBE-D3(BJ)": 125.8, "ωB97M-V in C-PCM": 152.4}, "energy_without_thermal_terms_by_ωB97M-V_kJ_per_mol": 52.5, "centre": "Si2", "centre's_charge": 0.93, "centre's_neighbours": [{"atoms": "Si2–Si10", "group": "SiH(Si)(Si), which leaves", "length_ang": 2.476, "bond_order": 0.78, "charge": -0.13}, {"atoms": "Si2–F1", "group": "F", "length_ang": 1.833, "bond_order": 0.35, "charge": -0.63, "hydrogen_bonds_accepted": 1, "angle_from_the_leaving_atom": 173}, {"atoms": "Si2–Si3", "group": "SiH(Si)(Si)", "length_ang": 2.36, "bond_order": 0.92, "charge": -0.03, "angle_from_the_leaving_atom": 98}, {"atoms": "Si2–O15", "group": "OH", "length_ang": 1.745, "bond_order": 0.62, "charge": -0.8, "hydrogen_bonds_accepted": 1, "angle_from_the_leaving_atom": 92}, {"atoms": "Si2–H16", "group": "H", "length_ang": 1.491, "bond_order": 0.87, "charge": -0.18, "angle_from_the_leaving_atom": 91}]}, {"point": "saddle 2", "what": "Between the two ends of its descents, Si2–Si10 breaks, H34 moves from O12 to O14 and H36 moves from O14 to Si10.", "unstable_mode_per_cm": "51i", "that_mode_mostly_changes": ["Si2–Si10", "Si10–H36"], "free_energy_at_25_C_kJ_per_mol": {"ωB97M-V": 147.3, "PBE0-D3(BJ)": 150.4, "r²SCAN-D4": 148.1, "LC-ωPBE-D3(BJ)": 168.7, "ωB97M-V in C-PCM": 183.3}, "energy_without_thermal_terms_by_ωB97M-V_kJ_per_mol": 73.4, "centre": "Si2", "centre's_charge": 1.25, "centre's_neighbours": [{"atoms": "Si2–Si10", "group": "SiH(Si)(Si), which leaves", "length_ang": 3.481, "bond_order": 0.12, "charge": -0.41}, {"atoms": "Si2–F1", "group": "F", "length_ang": 1.636, "bond_order": 0.61, "charge": -0.59, "hydrogen_bonds_accepted": 0, "angle_from_the_leaving_atom": 165}, {"atoms": "Si2–Si3", "group": "SiH(Si)(Si)", "length_ang": 2.343, "bond_order": 0.94, "charge": -0.04, "angle_from_the_leaving_atom": 85}, {"atoms": "Si2–O14", "group": "OH", "length_ang": 1.701, "bond_order": 0.64, "charge": -0.81, "hydrogen_bonds_accepted": 2, "angle_from_the_leaving_atom": 68}, {"atoms": "Si2–H16", "group": "H", "length_ang": 1.477, "bond_order": 0.89, "charge": -0.17, "angle_from_the_leaving_atom": 75}], "other_changing_bonds": [{"atoms": "Si10–H36", "length_ang": 2.329, "bond_order": 0.12}, {"atoms": "O12–H34", "length_ang": 1.021, "bond_order": 0.66}]}, {"point": "the products' complex", "molecules": "Si₁₀H₁₇OF + H₃O⁺ + 2 H₂O", "energy_without_thermal_terms_by_ωB97M-V_kJ_per_mol": -93.4, "centre": "Si2", "centre's_charge": 1.29, "centre's_neighbours": [{"atoms": "Si2–Si10", "group": "SiH₂(Si)(Si), which leaves", "length_ang": 4.076, "bond_order": 0, "charge": 0.22}, {"atoms": "Si2–F1", "group": "F", "length_ang": 1.635, "bond_order": 0.61, "charge": -0.59, "hydrogen_bonds_accepted": 0}, {"atoms": "Si2–Si3", "group": "SiH(Si)(Si)", "length_ang": 2.348, "bond_order": 0.94, "charge": -0.04}, {"atoms": "Si2–O15", "group": "OH", "length_ang": 1.649, "bond_order": 0.75, "charge": -0.87, "hydrogen_bonds_accepted": 1}, {"atoms": "Si2–H16", "group": "H", "length_ang": 1.48, "bond_order": 0.89, "charge": -0.17}]}], "barrier": {"range_over_the_methods_kJ_per_mol": 36.0, "that_range_as_percent_of_ωB97M-V's_barrier": 24, "by_ωB97M-V_it_runs": "from the separate reactants to saddle 2", "its_parts_by_ωB97M-V_kJ_per_mol": {"energy_in_a_vacuum": 275.7, "the_continuum": -202.3, "zero_point_energy": 13.6, "thermal_enthalpy": -6.1, "minus_T_times_entropy": 66.4}, "the_same_rise_by_the_structures'_B3LYP-D4_kJ_per_mol": 166.4}, "rates": [{"celsius": 25, "barrier_by_ωB97M-V_kJ_per_mol": 147.3, "log10_of_the_rate_per_second_with_1_mol_per_L_of_etchant": {"ωB97M-V": -13.0, "PBE0-D3(BJ)": -13.6, "r²SCAN-D4": -13.2, "LC-ωPBE-D3(BJ)": -16.8, "ωB97M-V in C-PCM": -19.3}, "log10_of_the_dilute_rate_constant_from_the_separate_reactants_by_ωB97M-V_L_per_mol_s": -13.0}, {"celsius": 80, "barrier_by_ωB97M-V_kJ_per_mol": 159.4, "log10_of_the_rate_per_second_with_1_mol_per_L_of_etchant": {"ωB97M-V": -10.7, "PBE0-D3(BJ)": -11.2, "r²SCAN-D4": -10.8, "LC-ωPBE-D3(BJ)": -13.9, "ωB97M-V in C-PCM": -16.0}}, {"celsius": 160, "barrier_by_ωB97M-V_kJ_per_mol": 177.2, "log10_of_the_rate_per_second_with_1_mol_per_L_of_etchant": {"ωB97M-V": -8.4, "PBE0-D3(BJ)": -8.8, "r²SCAN-D4": -8.5, "LC-ωPBE-D3(BJ)": -11.0, "ωB97M-V in C-PCM": -12.8}}], "another_path": {"mechanism": "direct: no adduct of the new group was found to lie on the path", "points": ["the reactants' complex", {"point": "saddle 3", "what": "Between the two ends of its descents, Si2–O14 forms, Si2–Si10 breaks and H36 moves from O14 to Si10.", "unstable_mode_per_cm": "113i", "that_mode_mostly_changes": ["Si10–H36", "Si2–Si10"], "free_energy_at_25_C_kJ_per_mol": {"ωB97M-V": 150.2, "PBE0-D3(BJ)": 148.7, "r²SCAN-D4": 147.2, "LC-ωPBE-D3(BJ)": 165.6, "ωB97M-V in C-PCM": 170.7}, "energy_without_thermal_terms_by_ωB97M-V_kJ_per_mol": 85.5, "centre": "Si2", "centre's_charge": 1.21, "centre's_neighbours": [{"atoms": "Si2–Si10", "group": "SiH(Si)(Si), which leaves", "length_ang": 3.365, "bond_order": 0.16, "charge": -0.39}, {"atoms": "Si2–F1", "group": "F", "length_ang": 1.645, "bond_order": 0.59, "charge": -0.57, "hydrogen_bonds_accepted": 1, "angle_from_the_leaving_atom": 163}, {"atoms": "Si2–Si3", "group": "SiH(Si)(Si)", "length_ang": 2.338, "bond_order": 0.95, "charge": -0.03, "angle_from_the_leaving_atom": 88}, {"atoms": "Si2–O14", "group": "OH₂", "length_ang": 1.748, "bond_order": 0.56, "charge": -0.71, "hydrogen_bonds_accepted": 0, "angle_from_the_leaving_atom": 68}, {"atoms": "Si2–H16", "group": "H", "length_ang": 1.47, "bond_order": 0.91, "charge": -0.13, "angle_from_the_leaving_atom": 74}], "other_changing_bonds": [{"atoms": "Si10–H36", "length_ang": 2.228, "bond_order": 0.17}, {"atoms": "O14–H36", "length_ang": 1.032, "bond_order": 0.64}]}, "the products' complex"], "barrier_at_25_C_kJ_per_mol": {"ωB97M-V": 150.2, "PBE0-D3(BJ)": 148.7, "r²SCAN-D4": 147.2, "LC-ωPBE-D3(BJ)": 165.6, "ωB97M-V in C-PCM": 170.7}}, "a_third_path": {"mechanism": "associative: the centre takes a new group, and the bond breaks afterwards", "points": ["the reactants' complex", {"point": "saddle 4", "what": "Between the two ends of its descents, Si2–O15 forms.", "unstable_mode_per_cm": "62i", "that_mode_mostly_changes": ["Si2–O15", "F1–Si2"], "free_energy_at_25_C_kJ_per_mol": {"ωB97M-V": 110.0, "PBE0-D3(BJ)": 110.0, "r²SCAN-D4": 109.0, "LC-ωPBE-D3(BJ)": 112.9, "ωB97M-V in C-PCM": 126.6}, "energy_without_thermal_terms_by_ωB97M-V_kJ_per_mol": 33.9, "centre": "Si2", "centre's_charge": 0.82, "centre's_neighbours": [{"atoms": "Si2–Si10", "group": "SiH(Si)(Si), which leaves", "length_ang": 2.345, "bond_order": 0.95, "charge": -0.02}, {"atoms": "Si2–F1", "group": "F", "length_ang": 1.761, "bond_order": 0.43, "charge": -0.59, "hydrogen_bonds_accepted": 1, "angle_from_the_leaving_atom": 105}, {"atoms": "Si2–Si3", "group": "SiH(Si)(Si)", "length_ang": 2.382, "bond_order": 0.9, "charge": -0.01, "angle_from_the_leaving_atom": 108}, {"atoms": "Si2–O15", "group": "OH₂", "length_ang": 1.903, "bond_order": 0.43, "charge": -0.69, "hydrogen_bonds_accepted": 0, "angle_from_the_leaving_atom": 105}, {"atoms": "Si2–H16", "group": "H", "length_ang": 1.513, "bond_order": 0.84, "charge": -0.2, "angle_from_the_leaving_atom": 103}]}, {"point": "intermediate 2", "what": "an adduct", "molecules": "Si₁₀H₁₇OF + H₃O⁺ + 2 H₂O", "free_energy_at_25_C_kJ_per_mol": {"ωB97M-V": 61.4, "PBE0-D3(BJ)": 69.3, "r²SCAN-D4": 70.3, "LC-ωPBE-D3(BJ)": 63.1, "ωB97M-V in C-PCM": 73.3}, "energy_without_thermal_terms_by_ωB97M-V_kJ_per_mol": -1.4, "centre": "Si2", "centre's_charge": 0.72, "centre's_neighbours": [{"atoms": "Si2–Si10", "group": "SiH(Si)(Si), which leaves", "length_ang": 2.349, "bond_order": 0.96, "charge": 0.01}, {"atoms": "Si2–F1", "group": "F", "length_ang": 1.744, "bond_order": 0.46, "charge": -0.59, "hydrogen_bonds_accepted": 1, "angle_from_the_leaving_atom": 97}, {"atoms": "Si2–Si3", "group": "SiH(Si)(Si)", "length_ang": 2.35, "bond_order": 0.97, "charge": 0.02, "angle_from_the_leaving_atom": 113}, {"atoms": "Si2–O12", "group": "OH₂", "length_ang": 2.332, "bond_order": 0.21, "charge": -0.74, "hydrogen_bonds_accepted": 0, "angle_from_the_leaving_atom": 86}, {"atoms": "Si2–H16", "group": "H", "length_ang": 1.476, "bond_order": 0.93, "charge": -0.12, "angle_from_the_leaving_atom": 121}]}, {"point": "held point 1", "what": "No lower saddle was found for this part, in which Si2–Si10 breaks and H39 moves from O15 to O14. In its place this is the structure relaxed with Si2–Si10 held apart, from which DFT falls to the bonded side when it's let go.", "force_left_on_that_bond_eV_per_ang": 0.02, "free_energy_at_25_C_kJ_per_mol": {"ωB97M-V": 153.6, "PBE0-D3(BJ)": 156.1, "r²SCAN-D4": 151.3, "LC-ωPBE-D3(BJ)": 174.7, "ωB97M-V in C-PCM": 186.6}, "energy_without_thermal_terms_by_ωB97M-V_kJ_per_mol": 86.6, "centre": "Si2", "centre's_charge": 1.31, "centre's_neighbours": [{"atoms": "Si2–Si10", "group": "SiH(Si)(Si), which leaves", "length_ang": 3.819, "bond_order": 0.04, "charge": -0.39}, {"atoms": "Si2–F1", "group": "F", "length_ang": 1.629, "bond_order": 0.63, "charge": -0.58, "hydrogen_bonds_accepted": 0, "angle_from_the_leaving_atom": 159}, {"atoms": "Si2–Si3", "group": "SiH(Si)(Si)", "length_ang": 2.35, "bond_order": 0.93, "charge": -0.06, "angle_from_the_leaving_atom": 84}, {"atoms": "Si2–O15", "group": "OH", "length_ang": 1.667, "bond_order": 0.69, "charge": -0.86, "hydrogen_bonds_accepted": 1, "angle_from_the_leaving_atom": 57}, {"atoms": "Si2–H16", "group": "H", "length_ang": 1.481, "bond_order": 0.88, "charge": -0.18, "angle_from_the_leaving_atom": 83}]}, {"point": "intermediate 3", "what": "an intermediate with the bond broken and a new group on the centre", "molecules": "Si₁₀H₁₆OF⁻ + 2 H₃O⁺ + H₂O", "free_energy_at_25_C_kJ_per_mol": {"ωB97M-V": 134.8, "PBE0-D3(BJ)": 132.2, "r²SCAN-D4": 124.9, "LC-ωPBE-D3(BJ)": 152.0, "ωB97M-V in C-PCM": 164.0}, "energy_without_thermal_terms_by_ωB97M-V_kJ_per_mol": 67.1, "centre": "Si2", "centre's_charge": 1.27, "centre's_neighbours": [{"atoms": "Si2–Si10", "group": "SiH(Si)(Si), which leaves", "length_ang": 4.405, "bond_order": 0, "charge": -0.39}, {"atoms": "Si2–F1", "group": "F", "length_ang": 1.637, "bond_order": 0.6, "charge": -0.58, "hydrogen_bonds_accepted": 0, "angle_from_the_leaving_atom": 105}, {"atoms": "Si2–Si3", "group": "SiH(Si)(Si)", "length_ang": 2.339, "bond_order": 0.95, "charge": -0.04, "angle_from_the_leaving_atom": 79}, {"atoms": "Si2–O15", "group": "OH", "length_ang": 1.66, "bond_order": 0.75, "charge": -0.84, "hydrogen_bonds_accepted": 1, "angle_from_the_leaving_atom": 39}, {"atoms": "Si2–H16", "group": "H", "length_ang": 1.479, "bond_order": 0.9, "charge": -0.16, "angle_from_the_leaving_atom": 140}]}, {"point": "saddle 5", "what": "Between the two ends of its descents, H34 moves from O13 to Si10 and H35 moves from O15 to O13.", "unstable_mode_per_cm": "819i", "that_mode_mostly_changes": ["O13–H34", "Si10–H34", "O13–H35", "O15–H35"], "free_energy_at_25_C_kJ_per_mol": {"ωB97M-V": 137.0, "PBE0-D3(BJ)": 131.0, "r²SCAN-D4": 120.5, "LC-ωPBE-D3(BJ)": 151.3, "ωB97M-V in C-PCM": 161.3}, "energy_without_thermal_terms_by_ωB97M-V_kJ_per_mol": 83.4, "centre": "Si2", "centre's_charge": 1.29, "centre's_neighbours": [{"atoms": "Si2–Si10", "group": "SiH(Si)(Si), which leaves", "length_ang": 4.176, "bond_order": 0, "charge": -0.25}, {"atoms": "Si2–F1", "group": "F", "length_ang": 1.636, "bond_order": 0.6, "charge": -0.59, "hydrogen_bonds_accepted": 0, "angle_from_the_leaving_atom": 106}, {"atoms": "Si2–Si3", "group": "SiH(Si)(Si)", "length_ang": 2.343, "bond_order": 0.94, "charge": -0.06, "angle_from_the_leaving_atom": 79}, {"atoms": "Si2–O13", "group": "OH", "length_ang": 1.643, "bond_order": 0.77, "charge": -0.86, "hydrogen_bonds_accepted": 1, "angle_from_the_leaving_atom": 39}, {"atoms": "Si2–H16", "group": "H", "length_ang": 1.482, "bond_order": 0.89, "charge": -0.17, "angle_from_the_leaving_atom": 140}], "other_changing_bonds": [{"atoms": "Si10–H34", "length_ang": 1.906, "bond_order": 0.44}, {"atoms": "O13–H34", "length_ang": 1.167, "bond_order": 0.46}, {"atoms": "O13–H35", "length_ang": 1.287, "bond_order": 0.34}, {"atoms": "O15–H35", "length_ang": 1.136, "bond_order": 0.49}]}, "the products' complex"], "barrier_at_25_C_kJ_per_mol": {"ωB97M-V": 153.6, "PBE0-D3(BJ)": 156.1, "r²SCAN-D4": 151.3, "LC-ωPBE-D3(BJ)": 174.7, "ωB97M-V in C-PCM": 186.6}}, "net_reaction": {"about": "That bond's reaction with the neutral reagent, between separate molecules in the continuum with no explicit water, each at 1 mol/L but for water, which is pure. Against eight measured equilibria, ωB97M-V's net reactions are 28 kJ/mol (109%) too favourable for the four in which HF replaces a borate's OH, and 6 (47%) off on average for the rest.", "smiles": "F[SiH]1[SiH]2[SiH2][SiH]3[SiH2][SiH]([SiH2]2)[SiH2][SiH]1[SiH2]3 + O >> O[SiH](F)[SiH]1[SiH2][SiH]2[SiH2][SiH2][SiH2][SiH]([SiH2]2)[SiH2]1", "free_energy_at_25_C_kJ_per_mol": {"ωB97M-V": -62.8, "PBE0-D3(BJ)": -40.2, "r²SCAN-D4": -54.9, "LC-ωPBE-D3(BJ)": -47.4, "CCSD(T)": -52.9, "ωB97M-V in C-PCM": -64.9}, "energy_without_thermal_terms_by_ωB97M-V_kJ_per_mol": -86.9}, "other_saddles_or_held_points": {"about": "These are the structures' own B3LYP-D4 energies, with no thermal terms, above the reactants' complex. None is on the paths above.", "list": [{"between": ["the reactants' complex", "intermediate 3"], "is_a_saddle": true, "energy_kJ_per_mol": 126.9, "changing_bonds_ang": ["Si–Si 3.64", "O–H 1.47", "O–H 1.04"]}]}, "starts_in_the_search": 9278, "series": ["A bond on an edge of a ten-atom cage cut from silicon and capped with H, as on a (100) face, in which what changes is the centre's groups", "SiHF–Si on an edge of a ten-atom cage cut from silicon and capped with H, as on a (100) face with each etchant"], "structures_ang": {"the separate cluster": ["F -0.754 -3.280 1.879", "Si 0.058 -1.846 1.924", "Si 1.551 -1.776 0.116", "Si 2.694 0.276 0.204", "Si 1.166 2.051 0.071", "Si -0.038 1.891 -1.937", "Si -1.201 -0.147 -2.011", "Si 0.331 -1.922 -1.885", "Si -2.692 -0.261 -0.201", "Si -1.504 -0.098 1.818", "Si -0.322 1.932 1.881", "H 0.779 -1.851 3.225", "H 2.516 -2.908 0.225", "H 3.473 0.363 1.470", "H 3.652 0.344 -0.934", "H 1.904 3.347 0.119", "H -1.000 3.023 -2.037", "H 0.899 1.978 -3.092", "H -1.965 -0.242 -3.289", "H -0.391 -3.223 -1.938", "H 1.267 -1.865 -3.041", "H -3.677 0.852 -0.287", "H -3.442 -1.546 -0.240", "H -2.432 -0.191 2.981", "H -1.295 3.058 1.814", "H 0.423 2.041 3.166"], "the reactants' complex": ["F 1.234 -2.240 0.606", "Si 0.252 -2.056 -0.727", "Si -1.895 -1.483 0.022", "Si -3.252 -1.238 -1.882", "Si -2.383 0.440 -3.275", "Si -2.289 2.467 -2.094", "Si -0.909 2.224 -0.211", "Si -1.796 0.556 1.182", "Si 1.253 1.631 -0.906", "Si 1.183 -0.394 -2.093", "Si -0.222 -0.164 -3.964", "O 3.679 -0.870 1.368", "O 1.480 2.134 3.328", "O 0.566 -2.007 3.422", "O 2.443 -0.250 3.538", "H 0.275 -3.391 -1.379", "H -2.416 -2.571 0.899", "H -4.628 -0.874 -1.444", "H -3.324 -2.531 -2.616", "H -3.259 0.588 -4.474", "H -1.753 3.538 -2.979", "H -3.660 2.863 -1.668", "H -0.847 3.511 0.542", "H -3.171 0.937 1.608", "H -0.958 0.413 2.403", "H 2.148 1.503 0.276", "H 1.806 2.692 -1.791", "H 2.550 -0.814 -2.513", "H 0.341 0.886 -4.858", "H -0.262 -1.446 -4.720", "H 0.509 2.114 3.311", "H 4.453 -1.438 1.511", "H 3.023 -1.437 0.924", "H 1.736 2.525 2.476", "H 0.729 -2.782 3.984", "H 0.652 -2.331 2.507", "H 1.679 -0.932 3.552", "H 2.045 0.688 3.439", "H 2.987 -0.461 2.696"], "saddle 1": ["F -3.294 1.019 1.482", "Si -2.074 0.855 0.275", "Si -0.458 2.133 1.425", "Si 0.199 3.972 0.113", "Si 1.276 3.238 -1.836", "Si 3.210 2.046 -1.247", "Si 2.624 0.202 0.083", "Si 1.515 0.995 1.991", "Si 1.178 -1.195 -1.128", "Si -0.799 -0.017 -1.587", "Si -0.197 1.800 -2.954", "O -2.224 -0.999 0.909", "O -0.442 -2.446 2.398", "O -2.330 -3.054 -0.531", "O -0.418 -4.481 0.937", "H -2.914 1.676 -0.664", "H -1.040 2.677 2.689", "H -0.989 4.796 -0.248", "H 1.116 4.835 0.911", "H 1.640 4.405 -2.692", "H 3.910 1.580 -2.478", "H 4.152 2.931 -0.503", "H 3.859 -0.531 0.492", "H 2.406 1.924 2.742", "H 1.220 -0.147 2.906", "H 1.863 -1.624 -2.382", "H 0.914 -2.426 -0.335", "H -1.645 -0.885 -2.467", "H -1.411 2.567 -3.356", "H 0.444 1.310 -4.209", "H 0.452 -2.078 2.531", "H -2.963 -1.077 1.541", "H -2.295 -1.828 0.261", "H -0.376 -3.316 1.808", "H -0.983 -1.776 1.895", "H -1.735 -3.697 -0.086", "H -3.212 -3.457 -0.526", "H 0.412 -4.605 0.444", "H -0.590 -5.321 1.397"], "intermediate 1": ["F 2.312 1.879 0.806", "Si 1.631 0.857 -0.555", "Si 0.469 -0.421 1.054", "Si -1.851 -0.172 0.773", "Si -2.595 -1.212 -1.195", "Si -2.036 -3.491 -1.130", "Si 0.291 -3.738 -0.948", "Si 0.984 -2.714 1.041", "Si 1.383 -2.604 -2.684", "Si 0.837 -0.323 -2.582", "Si -1.474 -0.219 -2.999", "O -0.439 3.813 0.408", "O 0.003 2.111 4.255", "O 1.119 3.372 2.491", "O 0.901 2.356 -1.072", "H 3.047 0.554 -0.912", "H 0.771 0.039 2.447", "H -2.197 1.279 0.726", "H -2.558 -0.748 1.953", "H -4.077 -1.065 -1.316", "H -2.703 -4.157 0.025", "H -2.524 -4.160 -2.370", "H 0.648 -5.187 -0.928", "H 2.453 -2.900 1.222", "H 0.314 -3.349 2.212", "H 1.011 -3.205 -3.998", "H 2.852 -2.807 -2.519", "H 1.480 0.282 -3.800", "H -1.884 -0.889 -4.268", "H -1.919 1.204 -3.104", "H -1.308 3.390 0.542", "H 0.040 3.792 1.291", "H 0.141 3.178 -0.249", "H 0.458 2.210 5.113", "H 0.546 2.693 3.470", "H 1.699 4.079 2.821", "H 1.669 2.773 1.896", "H 0.456 2.338 -1.933", "H 0.050 1.163 4.017"], "saddle 2": ["F 0.570 -3.487 1.056", "Si 0.592 -2.113 0.167", "Si -1.631 -1.610 -0.373", "Si -2.382 0.444 0.501", "Si -2.182 2.311 -0.912", "Si -2.810 1.732 -3.097", "Si -1.363 0.056 -3.872", "Si -1.936 -1.880 -2.687", "Si 0.886 0.607 -3.470", "Si 1.323 1.008 -1.191", "Si 0.068 2.975 -0.927", "O 3.425 -1.421 2.731", "O 0.208 -0.512 3.612", "O 1.282 -1.060 1.310", "O 2.431 -0.496 4.933", "H 1.545 -2.392 -0.926", "H -2.414 -2.686 0.311", "H -1.663 0.701 1.782", "H -3.818 0.233 0.851", "H -3.113 3.358 -0.389", "H -2.716 2.941 -3.966", "H -4.224 1.261 -3.153", "H -1.626 -0.198 -5.322", "H -3.368 -2.224 -2.916", "H -1.124 -3.051 -3.128", "H 1.680 -0.553 -3.985", "H 1.209 1.733 -4.405", "H 2.719 1.583 -1.352", "H 0.329 3.627 0.395", "H 0.211 4.074 -1.936", "H 1.023 -0.437 4.222", "H 4.173 -0.892 2.393", "H 3.140 -1.044 3.637", "H 2.634 -1.304 2.097", "H -0.261 0.344 3.594", "H 1.388 -0.196 0.802", "H 0.556 -0.705 2.674", "H 2.475 -1.092 5.701", "H 2.764 0.366 5.240"], "the products' complex": ["F 0.907 -1.716 3.644", "Si 1.023 -0.745 2.334", "Si -0.745 0.789 2.519", "Si -0.173 3.028 2.042", "Si -0.628 3.836 -0.126", "Si -2.532 2.849 -1.079", "Si -2.308 0.512 -1.017", "Si -2.528 -0.054 1.247", "Si -0.295 -0.145 -2.038", "Si 1.569 1.064 -1.278", "Si 1.187 3.359 -1.533", "O 0.864 -4.506 -1.338", "O -0.801 -3.553 0.217", "O 2.761 -2.703 -0.504", "O 0.818 -1.712 1.015", "H 2.410 -0.230 2.359", "H -1.124 0.753 3.962", "H 1.271 3.228 2.347", "H -0.952 3.854 3.007", "H -0.820 5.311 -0.014", "H -2.677 3.336 -2.479", "H -3.757 3.240 -0.327", "H -3.434 -0.115 -1.769", "H -2.605 -1.527 1.441", "H -3.800 0.541 1.742", "H -0.084 -1.610 -1.910", "H -0.437 0.163 -3.490", "H 2.803 0.589 -1.963", "H 2.388 4.140 -1.128", "H 0.859 3.695 -2.945", "H 1.114 -5.419 -1.123", "H 1.764 0.859 0.181", "H 1.651 -3.946 -1.121", "H -0.126 -4.025 -0.482", "H -1.553 -3.181 -0.279", "H 3.529 -3.059 -0.028", "H 3.129 -2.103 -1.173", "H 1.605 -2.027 0.485", "H -0.271 -2.773 0.601"], "saddle 3": ["F 1.491 -2.988 1.099", "Si 1.425 -1.606 0.209", "Si -0.838 -1.154 -0.166", "Si -1.541 0.915 0.710", "Si -1.377 2.754 -0.742", "Si -2.061 2.152 -2.903", "Si -0.673 0.427 -3.681", "Si -1.272 -1.473 -2.453", "Si 1.600 0.911 -3.332", "Si 2.108 1.422 -1.091", "Si 0.877 3.401 -0.820", "O -0.971 -1.754 3.936", "O 1.112 -0.149 3.627", "O 2.193 -0.557 1.377", "O -0.360 -3.950 2.982", "H 2.389 -1.829 -0.878", "H -1.528 -2.234 0.602", "H -0.772 1.175 1.959", "H -2.963 0.703 1.110", "H -2.282 3.815 -0.206", "H -1.955 3.343 -3.793", "H -3.485 1.709 -2.921", "H -0.964 0.159 -5.122", "H -2.728 -1.758 -2.591", "H -0.529 -2.684 -2.903", "H 2.350 -0.299 -3.794", "H 1.955 1.989 -4.307", "H 3.513 1.946 -1.300", "H 1.187 4.070 0.481", "H 1.019 4.464 -1.864", "H 1.740 -0.246 4.366", "H -1.732 -1.376 3.459", "H -0.729 -2.710 3.498", "H -0.191 -1.128 3.813", "H 0.806 0.776 3.658", "H 2.266 0.321 0.840", "H 1.768 -0.384 2.319", "H -1.122 -4.389 2.567", "H 0.276 -3.787 2.258"], "saddle 4": ["F 0.862 -1.978 -0.743", "Si 1.579 -0.371 -0.671", "Si 1.922 -0.689 1.664", "Si 2.633 1.358 2.571", "Si 0.972 2.981 2.227", "Si -0.967 2.292 3.359", "Si -1.701 0.234 2.502", "Si -0.021 -1.384 2.778", "Si -2.167 0.514 0.219", "Si -0.214 1.116 -0.937", "Si 0.487 3.183 -0.062", "O -2.118 -1.734 -3.323", "O -1.387 -3.047 -1.305", "O 0.553 -2.192 -4.040", "O 2.059 -0.890 -2.438", "H 2.788 0.524 -0.834", "H 2.996 -1.702 1.914", "H 2.901 1.245 4.033", "H 3.901 1.797 1.922", "H 1.417 4.303 2.761", "H -2.042 3.313 3.203", "H -0.678 2.164 4.816", "H -2.946 -0.184 3.214", "H -0.499 -2.682 2.221", "H 0.213 -1.591 4.237", "H -3.185 1.590 0.051", "H -2.755 -0.738 -0.332", "H -0.538 1.293 -2.385", "H 1.689 3.671 -0.794", "H -0.589 4.199 -0.242", "H -2.395 -0.821 -3.134", "H -0.396 -1.972 -3.910", "H -1.764 -2.500 -2.112", "H -0.514 -2.624 -1.039", "H -2.003 -2.958 -0.554", "H 0.751 -1.964 -4.962", "H 1.441 -1.409 -3.079", "H 2.552 -0.222 -2.944", "H -2.834 -2.128 -3.849"], "intermediate 2": ["F 0.709 -2.146 0.941", "Si -0.218 -1.477 -0.376", "Si 1.597 -0.540 -1.537", "Si 3.072 0.207 0.133", "Si 1.981 1.760 1.520", "Si 1.319 3.590 0.204", "Si -0.161 2.873 -1.474", "Si 0.974 1.322 -2.821", "Si -2.049 1.961 -0.420", "Si -1.419 0.109 0.874", "Si 0.069 0.845 2.536", "O -1.512 -0.788 -2.190", "O -2.078 -2.259 4.026", "O -0.024 -3.309 3.124", "O -0.547 -2.026 -4.381", "H -0.828 -2.760 -0.779", "H 2.270 -1.565 -2.387", "H 4.245 0.880 -0.493", "H 3.585 -0.936 0.937", "H 2.926 2.227 2.577", "H 0.655 4.613 1.061", "H 2.517 4.225 -0.414", "H -0.571 4.047 -2.301", "H 0.165 0.936 -4.007", "H 2.215 1.977 -3.327", "H -3.108 1.610 -1.402", "H -2.613 3.000 0.490", "H -2.620 -0.517 1.505", "H 0.450 -0.273 3.441", "H -0.578 1.898 3.368", "H -0.919 -2.843 3.492", "H -1.225 -1.255 -3.020", "H -2.451 -1.009 -2.088", "H -1.851 -1.484 4.568", "H -0.209 -4.249 2.940", "H 0.252 -2.876 2.264", "H -2.649 -1.917 3.317", "H -1.195 -2.499 -4.927", "H -0.172 -1.353 -4.972"], "held point 1": ["F 1.666 0.790 3.222", "Si 0.716 -0.184 2.326", "Si 1.588 -0.256 0.145", "Si 0.287 0.933 -1.417", "Si -1.235 -0.328 -2.690", "Si -0.243 -2.356 -3.322", "Si 0.252 -3.570 -1.376", "Si 2.093 -2.479 -0.422", "Si -1.599 -3.659 0.074", "Si -2.455 -1.550 0.693", "Si -3.153 -0.809 -1.424", "O 3.068 3.133 1.339", "O 0.812 4.162 0.923", "O -1.176 3.030 2.239", "O -0.767 0.570 2.434", "H 0.675 -1.480 3.040", "H 2.892 0.480 0.262", "H 1.265 1.587 -2.334", "H -0.418 2.029 -0.693", "H -1.530 0.482 -3.912", "H -1.197 -3.116 -4.181", "H 0.995 -2.137 -4.126", "H 0.707 -4.944 -1.754", "H 3.225 -2.455 -1.392", "H 2.575 -3.168 0.809", "H -1.127 -4.433 1.266", "H -2.565 -4.581 -0.609", "H -3.781 -2.037 1.251", "H -3.933 0.466 -1.335", "H -3.999 -1.717 -2.266", "H 2.123 3.558 1.139", "H 3.111 2.238 0.936", "H 3.761 3.678 0.916", "H 0.850 5.109 1.151", "H 0.586 4.130 -0.025", "H -1.211 3.413 3.136", "H -0.407 3.464 1.747", "H -1.451 0.013 1.906", "H -0.998 1.996 2.324"], "intermediate 3": ["F 1.352 1.816 2.588", "Si 1.929 0.595 1.662", "Si 0.692 -1.356 2.030", "Si -1.652 -1.083 1.960", "Si -2.786 -1.881 0.056", "Si -1.736 -3.801 -0.782", "Si 0.451 -3.222 -1.402", "Si 1.625 -2.984 0.612", "Si 0.503 -1.299 -2.756", "Si -0.645 0.577 -1.913", "Si -2.814 -0.282 -1.663", "O 2.520 3.507 -0.550", "O -1.186 2.743 0.367", "O 0.738 4.297 1.130", "O 1.902 1.129 0.091", "H 3.360 0.494 2.022", "H 1.051 -1.706 3.437", "H -1.963 0.359 2.178", "H -2.165 -1.815 3.153", "H -4.166 -2.225 0.516", "H -1.707 -4.900 0.225", "H -2.503 -4.296 -1.961", "H 1.078 -4.366 -2.132", "H 3.050 -2.616 0.376", "H 1.615 -4.285 1.338", "H -0.012 -1.753 -4.087", "H 1.949 -0.991 -2.981", "H -0.761 1.387 -3.183", "H -3.429 -0.942 -2.856", "H -3.772 0.792 -1.257", "H 2.382 2.503 -0.341", "H 1.881 3.978 0.093", "H 3.435 3.752 -0.313", "H -0.823 2.004 -0.283", "H -1.537 2.289 1.158", "H 0.489 5.231 1.238", "H 1.024 3.983 2.008", "H 1.054 1.009 -0.445", "H -0.423 3.359 0.665"], "saddle 5": ["F -0.871 -3.656 -2.100", "Si -0.859 -2.035 -2.320", "Si 1.371 -1.320 -2.411", "Si 2.780 -2.495 -0.933", "Si 3.304 -1.384 1.066", "Si 3.958 0.806 0.536", "Si 2.100 1.979 -0.284", "Si 1.448 1.035 -2.334", "Si 0.344 1.877 1.270", "Si -0.377 -0.352 1.471", "Si 1.464 -1.366 2.523", "O -3.476 1.179 2.619", "O -1.724 -1.358 -1.098", "O -3.672 1.938 0.235", "O -3.938 -0.377 -1.093", "H -1.610 -1.814 -3.579", "H 1.788 -1.717 -3.790", "H 4.045 -2.755 -1.678", "H 2.160 -3.820 -0.648", "H 4.459 -2.110 1.675", "H 5.057 0.790 -0.472", "H 4.481 1.487 1.755", "H 2.491 3.393 -0.567", "H 0.106 1.550 -2.731", "H 2.409 1.470 -3.388", "H -0.752 2.747 0.738", "H 0.812 2.540 2.526", "H -1.335 -0.253 2.657", "H 1.902 -0.709 3.792", "H 1.174 -2.788 2.877", "H -3.567 1.539 1.631", "H -2.645 0.634 2.667", "H -3.361 1.939 3.223", "H -1.183 -1.021 -0.120", "H -2.905 -0.849 -1.129", "H -2.864 2.416 -0.028", "H -4.408 2.559 0.089", "H -3.860 0.515 -0.644", "H -4.249 -0.215 -2.001"]}, "run_times": ["search by a learned potential (OrbMol-v2) plus a model of solvation (39 atoms): 1,296 s on 32 vCPUs (AMD EPYC).", "convergence of saddles, with the descents to their ends, by B3LYP-D4 in C-PCM water, in PySCF, 9 runs (39 atoms): 1,067 to 8,595 s each on 16 vCPUs (AMD EPYC, Intel Xeon).", "relaxation of the lowest candidates by B3LYP-D4 in C-PCM water, in PySCF, 9 runs (26 to 39 atoms): 101 to 4,850 s each on 16 vCPUs (AMD EPYC, Intel Xeon).", "vibrations by B3LYP-D4 in C-PCM water, in PySCF, 24 runs (26 to 39 atoms): 902 to 3,477 s each on 32 vCPUs (AMD EPYC, Intel Xeon).", "def2-TZVPD single points in PySCF, in four functionals in SMD water, and in ωB97M-V also in C-PCM and a vacuum, 14 runs (39 atoms): 752 to 1,658 s each on 16 vCPUs (AMD EPYC, Intel Xeon).", "search by a learned potential (OrbMol-v2) plus a model of solvation, 5 runs (13 to 39 atoms): 46 to 1,133 s each on 16 vCPUs (AMD EPYC, Intel Xeon).", "relaxation of the lowest candidates by B3LYP-D4 in C-PCM water, in PySCF, 2 runs (3 to 13 atoms): 17 to 107 s each on 4 vCPUs (AMD EPYC).", "vibrations by B3LYP-D4 in C-PCM water, in PySCF, 2 runs (3 to 13 atoms): 7 to 149 s each on 4 vCPUs (AMD EPYC, Intel Xeon).", "search by a learned potential (OrbMol-v2) plus a model of solvation (3 atoms): 10 s on 4 vCPUs (AMD EPYC).", "def2-TZVPD single points in PySCF, in four functionals in SMD water, and in ωB97M-V also in C-PCM and a vacuum, 2 runs (26 to 29 atoms): 558 to 860 s each on 8 vCPUs (AMD EPYC).", "def2-TZVPD single points in PySCF, in four functionals in SMD water, and in ωB97M-V also in C-PCM and a vacuum, 2 runs (3 to 13 atoms): 18 to 98 s each on 4 vCPUs (AMD EPYC)."]}